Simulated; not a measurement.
{"formula": "Ac2O2S", "space_group": "P-3m1", "property": "orbital make-up of the electronic states", "method": {"name": "r²SCAN, with Löwdin's projections of the states", "program": "our DFT code", "known_error": "In our tests on 61 crystals, our DFT code and VASP agreed within 0.05 eV on a centre and 1 point on a share nine times in ten, but another choice of orbitals often changes a share by 10 to 60% of itself, and typically moves a centre by 0.1 eV, or by 0.3 for an early metal's d and 0.7 for a metal's p."}, "notes": ["Our DFT code projects the states on free atoms' orbitals, made orthogonal by Löwdin's method, and our own script averages over energy, so counts and shares are approximate.", "A shell's centre is the mean energy of the middle 80% of its filled states, over all its element's atoms, and its marks are the means around their 10% and 90% points. Its count includes its share of the bonds, so a formally empty shell has one too.", "What a shell has below the lowest energy that is counted, as in the 2s bands of N, O and F, is left out, so its count can be short.", "Energies are from the valence-band top, and states are counted down to −12 eV. A shell may have gaps between its marks, so its centre is a mean and needn't be a level. Weight in a distant band can pull a mark far out, and the centre too.", "The shares of the highest filled and the lowest empty state are means over any states that are degenerate with them. Those within 0.3 eV can differ, since a flatter band nearby can outweigh that state.", "The d shell of Ac is wide enough to take in part of the neighbours' states, so its weight in the filled states can be too high.", "The f shell of Ac is empty in the free atom, so its count is mixed in from other states, and its weight in the filled states depends much on the projection.", "r²SCAN puts the empty f levels of Ac too low, so their share of the lowest empty states can be too high.", "The values leave out spin–orbit coupling.", "The remaining notes are on the crystal's structure and ground state.", "The gap in r²SCAN is typically 20 to 30% too narrow, by our tests."], "caution": "Some of these results are doubtful; see the notes after them.", "structure": {"cell": {"a": 4.212, "c": 7.204}, "sites": [["Ac", "2d", "1/3", "2/3", 0.2795], ["O", "2d", "1/3", "2/3", 0.627], ["S", "1a", 0, 0, 0]], "relaxed_in": "r²SCAN", "starting_structure": "a calculated one from the Alexandria database"}, "values": {"filled_shells": {"Ac 6d": {"electrons_per_atom": 1.2, "centre_eV": -1.79, "lower_mark_eV": -5.2, "upper_mark_eV": -0.7}, "Ac 5f": {"electrons_per_atom": 0.4, "centre_eV": -1.26, "lower_mark_eV": -5.5, "upper_mark_eV": -0.3}, "O 2p": {"electrons_per_atom": 4.7, "centre_eV": -1.55, "lower_mark_eV": -2.3, "upper_mark_eV": -0.5}, "S 3p": {"electrons_per_atom": 4.6, "centre_eV": -0.76, "lower_mark_eV": -2.1, "upper_mark_eV": -0.2}}, "shares_within_0.3_eV_of_the_valence_band_top_percent": {"S 3p": 58, "O 2p": 28, "Ac 5f": 6, "Ac 6d": 4, "the rest": 4}, "shares_within_0.3_eV_of_the_conduction_band_bottom_percent": {"Ac 5f": 25, "Ac 6d": 24, "O 2p": 3, "S 3p": 1, "the rest": 47}, "shares_of_the_highest_filled_state_percent": {"S 3p": 75, "O 2p": 12, "Ac 5f": 9, "Ac 6d": 1, "the rest": 2}, "shares_of_the_lowest_empty_state_percent": {"Ac 5f": 25, "Ac 6d": 17, "O 2p": 1, "the rest": 57}}, "ground_state": {"method": "r²SCAN", "program": "our DFT code", "energy_above_hull_meV_per_atom": 0, "magnetic_order": "none"}, "notes_on_the_results": {"notes": ["The rest of the states lies in shells that aren't named, such as most elements' outer s, or in no orbital, as between the atoms. At the conduction-band bottom it is so large that the named shells are a poor description. Most metals' empty p shells aren't projected on, so their neighbours' counts and shares take in part of that weight."]}, "run_times": {"this_property": ["Our DFT code, r²SCAN single point with density of states (5 atoms, 196 k-points, 1,800-point k-mesh for the density of states): 26 s on 4 vCPUs (Intel Xeon)."]}}